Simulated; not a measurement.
{"formula": "Mg2ScTaO6", "space_group": "R3", "property": "piezoelectric response", "method": {"name": "r²SCAN, from the Berry phases and stresses of strained cells, the Born charges and the vibrations at Γ, at 0 K", "program": "dft", "known_error": "In our tests of r²SCAN on three crystals like wurtzite, d₃₃ was 2 to 20% from the measured one, and a soft crystal's coefficients, or those whose electrons' and atoms' parts largely cancel, can be much further off."}, "notes": ["The coefficients are the independent ones of one domain, in Voigt's notation, with x along a and y in the plane of a and b. e is for a held strain, and d for a free crystal. Both change sign in the inverted crystal.", "The values leave out spin–orbit coupling.", "The remaining notes are on the crystal's structure and ground state.", "In a wide-gap oxide of Ti, V, Nb, Ta, Mo or W, the gap in r²SCAN is typically 0 to 15% below the measured edge of absorption, by our tests.", "With spin–orbit coupling a gap in r²SCAN is usually too narrow, so it needn't be nearer the real one than the gap without."], "values": {"largest_longitudinal_e_C_per_m2": 0.82, "largest_longitudinal_d_pC_per_N": 4.9, "largest_shear_d_pC_per_N": 10.5, "size_of_hydrostatic_d_pC_per_N": 0.3, "largest_longitudinal_g_mV_m_per_N": 29.8, "largest_thickness_coupling_k2_percent": 1.4, "largest_shear_thickness_coupling_k2_percent": 5.4, "largest_clamped_film_e31f_C_per_m2": 0.98, "largest_harvesting_figure_GPa": 5.9, "e_C_per_m2": {"e11": -0.12, "e14": 0.17, "e15": 0.83, "e22": 0.39, "e31": -0.28, "e33": 0.32}, "d_pC_per_N": {"d11": -0.4, "d14": 2.2, "d15": 9.1, "d22": 2.6, "d31": -1.1, "d33": 1.9}, "elastic_constants_GPa": {"C11": 314, "C12": 127, "C13": 102, "C33": 282, "C44": 94.6, "C14": 8.0, "C15": -6.9}}, "structure": {"cell": {"a": 5.201, "c": 14.052}, "sites": [["Mg", "3a", 0, 0, 0], ["Mg", "3a", 0, 0, 0.499], ["Sc", "3a", 0, 0, 0.7123], ["Ta", "3a", 0, 0, 0.2074], ["O", "9b", 0.0327, 0.3444, 0.2715], ["O", "9b", 0.0408, 0.6709, 0.7756]], "relaxed_in": "r²SCAN", "starting_structure": "a calculated one from the Alexandria database"}, "ground_state": {"method": "r²SCAN", "program": "dft", "energy_above_hull_meV_per_atom": 15, "magnetic_order": "none"}, "notes_on_the_results": {"notes": ["The longitudinal e is largest in size along (x, y, z) = (0.08, 0.85, 0.51), at +0.82 C/m². Of that, −0.10 comes from the electrons with the atoms held, and +0.92 from the atoms' shifts.", "A plate's most nearly longitudinal thickness vibration has a coupling k² of up to 1.4%, with the plate's normal along (x, y, z) = (0.05, 0.84, 0.53). Along it, the static permittivity with the cell held is 17.8, and the stiffness against stretching is 293 GPa. A shear thickness vibration's k² is up to 5.4%, with the normal along (x, y, z) = (0.72, 0.69, 0.09). Its motion is along (x, y, z) = (−0.32, 0.17, 0.93), with an e of 0.91 C/m² in size and a stiffness at zero field of 92.4 GPa. The static permittivity along that normal is 17.7.", "In a film that its substrate holds in the plane, the transverse coefficient e₃₁,f, which is the charge on its faces for a stretch in the plane, is up to 0.98 C/m² in size, with the film's normal along (x, y, z) = (−0.57, −0.57, 0.59). With that normal, e₃₁,f is −0.98 C/m² for a stretch along (x, y, z) = (−0.12, 0.77, 0.63), against −0.39 for one across that. Of the −0.98, +0.07 comes from the electrons with the atoms held, and −1.05 from the atoms' shifts. The harvesting figure e₃₁,f²/ε is up to 5.9 GPa, with the normal along (x, y, z) = (−0.57, −0.57, 0.59), where the film's relative permittivity is 18.2.", "In size, the largest longitudinal d is 4.9 pC/N, along (x, y, z) = (0.04, 0.86, 0.50). The largest voltage coefficient g of a plate with electrodes on its faces, which is d over the free crystal's permittivity, both along its normal, is 29.8 mV m/N, along (x, y, z) = (0.04, 0.86, 0.51). The largest shear coefficient of any cut is 10.5 pC/N in size, with the field along (x, y, z) = (0.56, 0.83, 0.04), and the shear in a plane that contains the field. The hydrostatic coefficient, which is the polarisation that an equal pressure on all sides gives, is 0.3 pC/N in size. For a field along the polar axis, in whichever sense gives the larger result, the least of the three principal strain coefficients is −1.1 pC/N."]}, "run_times": {"this_property": ["r²SCAN DFPT Γ-point phonons, permittivity and Born charges with their ground state (10 atoms, 98 k-points, further k-points of its own for the field's response): 17 s on 16 vCPUs (AMD EPYC).", "r²SCAN single point with Berry-phase polarisation, 5 runs (10 atoms, 5×5×5 k-mesh): 7 to 15 s each on 4 vCPUs (AMD EPYC), summing to 63 s.", "Together these used 8.7 vCPU-minutes."]}}